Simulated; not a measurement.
{"formula": "Ni2TiGa", "space_group": "Fm-3m", "property": "the formation energy and the cohesive energy", "method": {"name": "the RPA on formation and cohesion, starting from the crystal as relaxed in r²SCAN", "program": "VASP 6.6.1", "as_run": ["VASP calculated the energy by the RPA, with exact exchange, on r²SCAN's orbitals, for the structure that r²SCAN relaxed, and moved no atom."], "by_quantity": ["formation energy: RPA; from hcp Ti", "cohesive energy: RPA"], "in_general": "Exact exchange plus correlation in the random-phase approximation (RPA), on r²SCAN's orbitals, for the relaxed crystal, its elements and most free atoms, without vibrations. It takes metals and magnets. In our tests it missed 41 measured formation enthalpies by 0.05 eV per atom on average, and r²SCAN by 0.07. Twelve light insulators' cohesive energies were 0.1 to 0.4 eV per atom below the measurements in Goldzak et al. (2022). VASP gives the exchange and correlation energies. In a second check, our DFT code repeats them for the crystal and most elements, but no free atom. Our own scripts combine and extrapolate runs with several cutoffs, k-meshes, boxes and frozen cores.", "caveats": ["The error is judged from the changes with the k-mesh and from tests against a second program. The cohesive energy's error also has an allowance for the free atoms, which is largest, and partly a guess, for an open d shell. Both errors leave out the RPA's own error.", "The RPA's orbitals, r²SCAN's and not PBEsol's, were chosen here partly because they matched measured energies and volumes slightly better, in tests that may have included this crystal."]}, "notes": ["VASP calculated the energy by the RPA, with exact exchange, on r²SCAN's orbitals, for the structure that r²SCAN relaxed, and moved no atom.", "The error is judged from the changes with the k-mesh and from tests against a second program. The cohesive energy's error also has an allowance for the free atoms, which is largest, and partly a guess, for an open d shell. Both errors leave out the RPA's own error. Between two forms of one formula the elements cancel, which usually leaves an error of 0.01 to 0.025 eV per atom. The calculations went as far as 125 k-points for Ni₂TiGa."], "values": {"formation_energy_by_the_RPA_in_eV_per_atom": "-0.55 (from hcp Ti)", "cohesive_energy_by_the_RPA_in_eV_per_atom": 4.5}, "structure": {"cell": {"a": 5.833}, "sites": [["Ni", "8c", 0.25, 0.25, 0.25], ["Ti", "4a", 0, 0, 0], ["Ga", "4b", 0.5, 0.5, 0.5]], "relaxed_in": "r²SCAN", "starting_structure": "a measured one from the Crystallography Open Database"}, "notes_on_the_results": {"notes": ["Formation energy by the RPA: −0.55 ± 0.04 eV per atom, from ferromagnetic fcc Ni (space group Fm-3m), hcp Ti (space group P6_3/mmc) and α-Ga (space group Cmce), whose energies were found beforehand. r²SCAN makes the moments of metallic Ni too large, so the magnetic part of its energy is the RPA's on PBEsol's orbitals, which in VASP changes the metal's energy by only 0.001 eV for each Ni atom. Solid Ni, Ti and Ga are as r²SCAN+rVV10 relaxed them.", "r²SCAN itself gives a formation energy of −0.555 eV per atom, from ω-Ti (space group P6/mmm, lower in r²SCAN than its usual form).", "Cohesive energy by the RPA: 4.50 ± 0.34 eV per atom, from free atoms, without zero-point motion. For comparison, it gives 4.3 ± 0.6 for ferromagnetic fcc Ni, 4.6 ± 0.6 for hcp Ti and 2.72 for α-Ga, in eV per atom.", "r²SCAN itself gives a cohesive energy of 4.76 eV per atom. On the same structure as the RPA, exact exchange alone gives −1.9 eV per atom, so that without correlation the crystal wouldn't be bound."], "on_the_method": {"uncertainty_of_the_calculation": {"formation energy": "0.04 eV per atom", "cohesive energy": "0.34 eV per atom"}}}, "run_times": {"this_calculation": ["Choice of k-meshes: 1 s on 4 vCPUs (Intel Xeon).", "VASP, r²SCAN ground state (4 atoms, 18×18×18 k-mesh): 2.4 min on 16 vCPUs (Intel Xeon).", "VASP, RPA@r²SCAN total energy with its ground state (4 atoms, 3×3×3 k-mesh, 540 eV cutoff, all bands, 360 eV response cutoff): 7.1 min on 32 vCPUs (Intel Xeon).", "VASP, EXX@r²SCAN energy with its ground state, 2 runs (4 atoms, 3×3×3 k-mesh): 25 to 29 s each on 16 vCPUs.", "VASP, RPA@r²SCAN total energy at reduced cutoffs with its ground state, 3 runs (4 atoms, 400 eV cutoff, bands to 220 eV, 150 eV response cutoff): from 64 s (3×3×3 k-mesh) to 10 min (5×5×5 k-mesh) on 16 vCPUs, summing to 14 min.", "Together these used 8.3 vCPU-hours."]}}